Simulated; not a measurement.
{"series": "The resistivity of B paired with a vacancy or a displaced atom in conductors for wiring (those whose own defects typically add over 60 µΩ·cm per at.%)", "what_changes": "the conductor, and the pair", "about": "These values are gathered from the members' own records, and the series may have further members that aren't given here. A pair of members is compared in the methods that have both. The methods disagree on it if two put it in opposite orders, each by more than any stated margin, and it's otherwise too close to tell if one is within that margin. Signs are counted likewise. A percentage is null where the mean size is within the margin. Agreement between methods doesn't show that they're right.", "quantities": [{"quantity": "the added resistivity in the dilute limit, in µΩ·cm per at.%, as a mean over directions", "methods_and_checks": ["The cold residual resistivity of a lone relaxed defect, by plane-wave PAW DFT, with no spin–orbit coupling. This method passed its lab check on elemental metals. The main method differed from the measured residual resistivities of 67 solutes and vacancies, in 12 elemental metals, by 30% on average, where our limit for passing is 35%. The 6 vacancies were off by a factor of 1.6 on average (5 too high), and the 12 solutes in cobalt by a factor of 1.6 on average (11 too low). The worst was a magnetic solute, too low by a factor of 4.9 in r²SCAN, but within a quarter in three other functionals. The main method differed from 6 less certain values, among them Ru's only two, by a factor of 2.3 on average. We found no measurement for Rh, Ir or a compound."], "members": [{"member": "MoSi2: B in a hole 2.6 Å from a vacancy on the Mo site", "note": "Defects add very much in this crystal, as they do in semimetals. The value is only the slope at vanishing concentration, with the pure, cold crystal's Fermi level. A whole at.% would shift and blur the bands, and may add far less, as it may at room temperature.", "r²SCAN": 469.0, "PBEsol": 382.0, "RPBE": 417.0, "LAK": 596.0}, {"member": "TiSi: B near the Ti site, with its atom gone and one or more others displaced", "note": "Defects add very much in this crystal, as they do in semimetals. The value is only the slope at vanishing concentration, with the pure, cold crystal's Fermi level. A whole at.% would shift and blur the bands, and may add far less, as it may at room temperature. A host atom has moved 1.63 Å from its site, so the method is less reliable for it.", "r²SCAN": 68.8, "PBEsol": 69.1, "RPBE": 76.8, "LAK": 71.6}, {"member": "VSi2: B in a hole 2.6 Å from a vacancy on the V site", "note": "Defects add very much in this crystal, as they do in semimetals. The value is only the slope at vanishing concentration, with the pure, cold crystal's Fermi level. A whole at.% would shift and blur the bands, and may add far less, as it may at room temperature.", "r²SCAN": 87.8, "PBEsol": 78.9, "RPBE": 81.9, "LAK": 91.9}, {"member": "WSi2: B in a hole 2.6 Å from a vacancy on the W site", "note": "Defects add very much in this crystal, as they do in semimetals. The value is only the slope at vanishing concentration, with the pure, cold crystal's Fermi level. A whole at.% would shift and blur the bands, and may add far less, as it may at room temperature.", "r²SCAN": 363.0, "PBEsol": 318.0, "RPBE": 334.0, "LAK": 397.0}], "agreement": {"margin": 0.1, "all methods": {"on_each_member's_sign": {"agree": 4, "disagree": 0}, "on_each_pair's_order": {"agree": 6, "disagree": 0}}, "PBEsol against r²SCAN": {"on_each_member's_sign": {"agree": 4, "disagree": 0}, "on_each_pair's_order": {"agree": 6, "disagree": 0}, "mean_difference": -35.1, "mean_absolute_difference_as_percent_of_the_mean_size": 14.3, "mean_absolute_difference_in_changes_between_members_as_percent_of_their_mean_size": 20.2}, "RPBE against r²SCAN": {"on_each_member's_sign": {"agree": 4, "disagree": 0}, "on_each_pair's_order": {"agree": 6, "disagree": 0}, "mean_difference": -19.7, "mean_absolute_difference_as_percent_of_the_mean_size": 9.6, "mean_absolute_difference_in_changes_between_members_as_percent_of_their_mean_size": 13.8}, "LAK against r²SCAN": {"on_each_member's_sign": {"agree": 4, "disagree": 0}, "on_each_pair's_order": {"agree": 6, "disagree": 0}, "mean_difference": 42.0, "mean_absolute_difference_as_percent_of_the_mean_size": 17.0, "mean_absolute_difference_in_changes_between_members_as_percent_of_their_mean_size": 27.3}}}]}